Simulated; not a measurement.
{"formula": "CuBSeS", "space_group": "Cc", "property": "self-trapping of a carrier as a small polaron", "of": {"carrier": "electron"}, "method": {"name": "r²SCAN supercell at one k-point, searched from several distortions in PBEsol, with the carrier's self-interaction avoided by taking its energy from an orbital of the distorted, neutral cell and its forces from a run with a twentieth of it", "program": "VASP 6.6.1, with our DFT code for the permittivities", "known_error": "In 34 cases in oxides and halides, of which only three were free holes, it agreed with measurement on whether a carrier traps itself."}, "notes": ["A starting distortion around a single atom was calculated for B and Cu, and for no other element.", "The remaining notes are on the crystal's structure and ground state.", "r²SCAN puts Cu's and Ag's filled d levels too high, so such a compound's gap is typically 0.6 to 1.1 eV too narrow, and can close."], "values": {"trapping_energy_eV": 0.0}, "structure": {"cell": {"a": 7.272, "b": 7.272, "c": 5.846, "beta": 127.08}, "sites": [["Cu", "4a", 0, 0.137, 0], ["B", "4a", 0.0228, 0.385, 0.5011], ["Se", "4a", 0.165, 0.1479, 0.7502], ["S", "4a", 0.1161, 0.4019, 0.2516]], "relaxed_in": "r²SCAN", "starting_structure": "a calculated one from the Open Quantum Materials Database"}, "ground_state": {"method": "r²SCAN", "program": "our DFT code", "energy_above_hull_meV_per_atom": 35, "magnetic_order": "none"}, "notes_on_the_results": {"notes": ["The supercell has 64 atoms, and its images lie 10.3 Å apart. In that cell, at one mean-value k-point, away from Γ, VASP relaxed three starting distortions with PBEsol, in which none bound the electron, and then the likeliest of them with r²SCAN. In r²SCAN, at that k-point, the undistorted cell's lowest empty orbital is 40% on Cu, 33% on B, 22% on Se and 6% on S, counting only what lies within spheres about the atoms, which would miss much of it if it is s-like.", "No self-trapped electron was found. From the likeliest starting structure it spread too far to count as localised in both functionals, even when the forces that it exerts on the atoms were artificially increased. So the trapping energy is given as 0. A large polaron, wider than the cell, isn't ruled out."]}, "run_times": {"this_property": ["Our DFT code, r²SCAN single point (8 atoms, 75 k-points): 12 s on 4 vCPUs (AMD EPYC).", "Our DFT code, r²SCAN DFPT Γ-point phonons, permittivity and Born charges with their ground state (8 atoms, 120 k-points, further k-points of its own for the field's response): 44 s on 16 vCPUs (AMD EPYC)."]}}